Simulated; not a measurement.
{"formula": "Zr3Pd4Bi2Sb2", "space_group": "I-42m", "property": "Bader charges", "method": {"name": "r²SCAN, with Bader's analysis of the density", "program": "our DFT code", "known_error": "In our tests on over 100 crystals, our DFT code's and VASP's mean charges of an element differed by 0.01 e in the median, and by about 0.3 e at most, in perchlorates, where our DFT code's match a calculation with all the electrons."}, "notes": ["Sites are numbered by element in the order of the structure's list, and are given only where an element's atoms differ by 0.05 e or more.", "A Bader charge is not an oxidation state: in a salt it's usually smaller, and in an alloy it also counts how the atoms share the space.", "Our own script averages the atoms' charges, and gives any maximum of the density on a bond between two like atoms of a non-metal or metalloid to those atoms.", "The values leave out spin–orbit coupling."], "caution": "The crystal's structure or ground state is in some doubt; see the notes after the results.", "structure": {"cell": {"a": 6.44, "c": 12.498}, "sites": [["Zr", "2a", 0, 0, 0], ["Zr", "4d", 0, 0.5, 0.25], ["Pd", "8i", 0.2362, 0.2362, 0.1255], ["Bi", "4e", 0, 0, 0.2669], ["Sb", "4c", 0, 0.5, 0]], "relaxed_in": "r²SCAN", "starting_structure": "a calculated one from the Open Quantum Materials Database"}, "values": {"mean_charges_e": {"Zr": 1.67, "Pd": -0.99, "Bi": -0.18, "Sb": -0.34}, "charges_of_unlike_sites_e": {"Zr1": 1.7, "Zr2": 1.65}, "mean_basin_volumes_Å3": {"Zr": 15.5, "Pd": 23.0, "Bi": 29.7, "Sb": 30.6}}, "ground_state": {"method": "r²SCAN", "program": "our DFT code", "energy_above_hull_meV_per_atom": 10, "magnetic_order": "none"}, "notes_on_the_results": {"notes": ["The remaining notes are on the crystal's structure and ground state.", "Without spin–orbit coupling, a narrow gap in r²SCAN of a compound of Sb, Te, Hg or Tl can be too wide as well as too narrow."]}, "run_times": {"this_property": ["Our DFT code, r²SCAN single point with Bader charges (11 atoms, 147 k-points): 32 s on 4 vCPUs (AMD EPYC)."]}}